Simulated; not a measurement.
{"formula": "IrAl2", "space_group": "Cmcm", "property": "relaxed structure and formation energy", "method": {"name": "r²SCAN", "program": "our DFT code", "known_error": "On alloys and other crystals with few anions or none in our tests, it missed measured formation enthalpies by 0.05 eV per atom and volumes by 1.5% on average. Its competing phases and elements may have used one too. Put on one zero, their energies agreed within 0.13 meV per atom in nine of ten, but about one magnetic run in fifty ended in another state."}, "notes": ["A learned potential took the relaxation's first steps, and DFT finished it. No distortion of lower symmetry was looked for, except any that an order of spins or orbitals brings, so the crystal may be unstable against one.", "The values with spin–orbit coupling rest on a further run, with no atom moved. All the others leave it out. In our tests on six compounds, our DFT code and VASP differed by 0.01 eV per atom on average in the coupling's effect on the formation energy.", "The hull is built from a list of measured and predicted phases of these elements, in the same method. Most of those were relaxed by a learned potential and then loosely by DFT, which in a few left the potential's cell as it was.", "In our tests the cohesive energies of 22 transition metals missed by 0.4 eV per atom on average, and a compound carries its elements' errors in proportion.", "The states at the Fermi level are averaged over about 0.1 eV.", "A label such as Ir1 counts that element's sites, in the structure's order.", "The formation energy is relative to fcc Ir and fcc Al.", "Our list of phases has no other structure of this formula, so none was compared."], "structure": {"cell": {"a": 3.926, "b": 12.952, "c": 10.687}, "sites": [["Ir", "4c", 0, 0.1453, 0.25], ["Ir", "8f", 0, 0.3589, 0.1215], ["Al", "4c", 0, 0.761, 0.25], ["Al", "4c", 0, 0.957, 0.25], ["Al", "8f", 0, 0.1793, 0.0149], ["Al", "8f", 0, 0.441, 0.6075]], "relaxed_in": "r²SCAN", "before_relaxation": {"source": "a guess, made by putting other elements into another crystal's structure, and relaxing or resizing it with learned potentials", "space_group": "Cmcm", "cell": {"a": 3.915, "b": 13.008, "c": 10.699}, "sites": [["Ir", "4c", 0, 0.1438, 0.25], ["Ir", "8f", 0, 0.3589, 0.1226], ["Al", "4c", 0, 0.76, 0.25], ["Al", "4c", 0, 0.9557, 0.25], ["Al", "8f", 0, 0.1793, 0.0163], ["Al", "8f", 0, 0.4416, 0.6074]]}}, "values": {"formation_energy_eV_per_atom": -0.881, "energy_above_hull_meV_per_atom": 0, "cohesive_energy_eV_per_atom": 5.65, "band_gap_eV": 0.0, "states_at_fermi_level_per_eV_per_atom": 0.17, "unenhanced_sommerfeld_coefficient_mJ_per_K2_per_mol_of_atoms": 0.4, "density_g_per_cm3": 9.03, "volume_Å3_per_atom": 15.1, "magnetic_order": "none", "formation_energy_with_spin_orbit_eV_per_atom": -0.869, "band_gap_with_spin_orbit_eV": 0.0, "states_at_fermi_level_with_spin_orbit_per_eV_per_atom": 0.18, "dimensions_of_bonding": 3, "is_polar": false, "nearest_neighbours_Å": {"Ir–Al": 2.44}, "neighbours": {"Ir1": "9 Al at 2.44 to 2.72 Å and 2 Ir at 3.09 Å", "Ir2": "9 Al at 2.49 to 2.71 Å and 2 Ir at 2.75 and 3.09 Å", "Al1": "6 Ir (2 at 2.47 and 4 at 2.71 Å) and 5 Al (1 at 2.54, 2 at 2.93 and 2 at 3.03 Å)", "Al2": "5 Ir (1 at 2.44 and 4 at 2.71 Å) and 5 Al (1 at 2.54 and 4 at 2.81 Å)", "Al3": "4 Ir (2 at 2.49, 1 at 2.55 and 1 at 2.59 Å) and 5 Al (2 at 2.69, 2 at 2.70 and 1 at 2.93 Å)", "Al4": "4 Ir (1 at 2.60, 1 at 2.67 and 2 at 2.72 Å) and 7 Al at 2.69 to 3.05 Å"}, "lowest_mixture_of_other_formulas": [{"formula": "Ir3Al5", "space_group": "P-1", "share_of_atoms": 0.533, "formation_energy_eV_per_atom": -0.914, "structure_is_by_analogy": true}, {"formula": "Ir2Al5", "space_group": "P6_3/mmc", "share_of_atoms": 0.467, "formation_energy_eV_per_atom": -0.814, "structure_is_by_analogy": true}], "energy_above_that_mixture_meV_per_atom": -14}, "notes_on_the_results": {"notes": ["The relaxed crystal is itself among the listed phases, one built by analogy with a form of IrGa₂.", "No lower state came from starting with parallel spins."]}, "run_times": {"relaxation_and_ground_state": ["The learned potential PET-MAD, first guess at the structure, which DFT may not use (18 atoms): 13 s on 4 vCPUs (AMD EPYC).", "Our DFT code, r²SCAN single point, 2 runs (18 atoms): 17 s (48 k-points, spin-polarised) and 17 s (144 k-points, light settings) on 4 vCPUs (AMD EPYC).", "Our DFT code, r²SCAN single point, 3 runs (18 atoms): from 7 s (144 k-points, spin-polarised, light settings) to 12 s (432 k-points) on 16 vCPUs (AMD EPYC), summing to 26 s.", "Our DFT code, r²SCAN relaxation (18 atoms, 180 k-points, 6 steps): 11 s on 16 vCPUs (AMD EPYC).", "Our DFT code, r²SCAN single point with band energies (18 atoms, 160 k-points, bands at 160 k-points): 11 s on 16 vCPUs (AMD EPYC).", "Our DFT code, r²SCAN single point with density of states (18 atoms, 96 k-points, 768-point k-mesh for the density of states): 11 s on 16 vCPUs (AMD EPYC).", "Our DFT code, r²SCAN+SOC single point with density of states (18 atoms, 96 k-points, 768-point k-mesh for the density of states): 40 s on 16 vCPUs (AMD EPYC).", "Together these used 30 vCPU-minutes."]}}